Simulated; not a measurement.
{"series": "Exchange of H in SiH(NMe2)3 with a co-reactant, in the gas", "what_changes": "the co-reactant", "about": "These values are gathered from the members' own records, and the series may have further members that aren't given here. A pair of members is compared in the methods that have both. The methods disagree on it if two put it in opposite orders, each by more than any stated margin, and it's otherwise too close to tell if one is within that margin. Signs are counted likewise. A percentage is null where the mean size is within the margin. Agreement between methods doesn't show that they're right.", "quantities": [{"quantity": "the reaction's enthalpy at 298 K, in kJ/mol", "methods_and_checks": ["Single points, in Gaussian bases, on PBE0-D3(BJ) structures, with shared vibrational and spin–orbit terms. CCSD(T) is in a triple-zeta basis, with MP2's correction to quadruple zeta. A member may never have been made. The check that follows covers only the members that are marked as within it. On 30 measured exchange enthalpies (nearly all the mean, per ligand, of replacing all of a centre's halides, methyls or hydrides with HF or water), ωB97M-V is off by a mean of 5 kJ/mol (11%), and passes the marks that were set beforehand."], "members": [{"member": "HF, which leaves F on the centre and gives H–H", "note": "It's within the check.", "ωB97M-V": -155.0, "PBE0-D3(BJ)": -143.8, "r²SCAN-D4": -161.3, "ωB97M(2)": -151.6, "CCSD(T)": -154.1}, {"member": "NH3, which leaves NH2 on the centre and gives H–H", "note": "It's within the check.", "ωB97M-V": -56.1, "PBE0-D3(BJ)": -50.0, "r²SCAN-D4": -57.5, "ωB97M(2)": -53.7, "CCSD(T)": -55.7}, {"member": "H2O, which leaves OH on the centre and gives H–H", "note": "It's within the check.", "ωB97M-V": -104.6, "PBE0-D3(BJ)": -95.5, "r²SCAN-D4": -108.7, "ωB97M(2)": -102.3, "CCSD(T)": -104.7}], "agreement": {"margin": 4.0, "all methods": {"on_each_member's_sign": {"agree": 3, "disagree": 0}, "on_each_pair's_order": {"agree": 3, "disagree": 0}}, "PBE0-D3(BJ) against ωB97M-V": {"on_each_member's_sign": {"agree": 3, "disagree": 0}, "on_each_pair's_order": {"agree": 3, "disagree": 0}, "mean_difference": 8.8, "mean_absolute_difference_as_percent_of_the_mean_size": 8.4, "mean_absolute_difference_in_changes_between_members_as_percent_of_their_mean_size": 5.2}, "r²SCAN-D4 against ωB97M-V": {"on_each_member's_sign": {"agree": 3, "disagree": 0}, "on_each_pair's_order": {"agree": 3, "disagree": 0}, "mean_difference": -3.93, "mean_absolute_difference_as_percent_of_the_mean_size": 3.7, "mean_absolute_difference_in_changes_between_members_as_percent_of_their_mean_size": 5.0}, "ωB97M(2) against ωB97M-V": {"on_each_member's_sign": {"agree": 3, "disagree": 0}, "on_each_pair's_order": {"agree": 3, "disagree": 0}, "mean_difference": 2.7, "mean_absolute_difference_as_percent_of_the_mean_size": 2.6, "mean_absolute_difference_in_changes_between_members_as_percent_of_their_mean_size": 1.1}, "CCSD(T) against ωB97M-V": {"on_each_member's_sign": {"agree": 3, "disagree": 0}, "on_each_pair's_order": {"agree": 3, "disagree": 0}, "mean_difference": 0.4, "mean_absolute_difference_as_percent_of_the_mean_size": 0.4, "mean_absolute_difference_in_changes_between_members_as_percent_of_their_mean_size": 1.0}}}, {"quantity": "the saddle point's enthalpy over the separate reactants at 298 K, in kJ/mol", "methods_and_checks": ["Single points, in Gaussian bases, on PBE0-D3(BJ) structures, with shared vibrational and spin–orbit terms. CCSD(T) is in a triple-zeta basis, with MP2's correction to quadruple zeta. A member may never have been made. The check that follows covers only the members that are marked as within it. A check on 9 measured activation energies (of β-hydride elimination from alkyls of B, Al and Ga, and of the decay of SiH4, Si2H6 and GeH4) missed its marks, as only 5 gave a saddle in PBE0. With ωB97M-V added for such saddles, 9 of the same cases give one, and ωB97M-V is off by a mean of 10 kJ/mol (6.3%), and most on Si2H6, whose saddle lies under its products. Its changes between like molecules are 83% off, and too few are clear for a verdict. Any complex of the two reactants isn't calculated here. Where a Lewis acid meets a base such as NH3 or H2O, the barrier from their complex can be higher by 100 kJ/mol or more."], "members": [{"member": "HF, which leaves F on the centre and gives H–H", "ωB97M-V": 102.5, "PBE0-D3(BJ)": 101.2, "r²SCAN-D4": 86.6, "ωB97M(2)": 109.0, "CCSD(T)": 114.5}, {"member": "NH3, which leaves NH2 on the centre and gives H–H", "ωB97M-V": 165.9, "PBE0-D3(BJ)": 153.2, "r²SCAN-D4": 151.5, "ωB97M(2)": 171.7, "CCSD(T)": 173.1}, {"member": "H2O, which leaves OH on the centre and gives H–H", "ωB97M-V": 140.3, "PBE0-D3(BJ)": 134.9, "r²SCAN-D4": 127.7, "ωB97M(2)": 146.6, "CCSD(T)": 149.1}], "agreement": {"margin": 4.0, "all methods": {"on_each_member's_sign": {"agree": 3, "disagree": 0}, "on_each_pair's_order": {"agree": 3, "disagree": 0}}, "PBE0-D3(BJ) against ωB97M-V": {"on_each_member's_sign": {"agree": 3, "disagree": 0}, "on_each_pair's_order": {"agree": 3, "disagree": 0}, "mean_difference": -6.47, "mean_absolute_difference_as_percent_of_the_mean_size": 4.7, "mean_absolute_difference_in_changes_between_members_as_percent_of_their_mean_size": 18.0}, "r²SCAN-D4 against ωB97M-V": {"on_each_member's_sign": {"agree": 3, "disagree": 0}, "on_each_pair's_order": {"agree": 3, "disagree": 0}, "mean_difference": -14.3, "mean_absolute_difference_as_percent_of_the_mean_size": 10.5, "mean_absolute_difference_in_changes_between_members_as_percent_of_their_mean_size": 5.2}, "ωB97M(2) against ωB97M-V": {"on_each_member's_sign": {"agree": 3, "disagree": 0}, "on_each_pair's_order": {"agree": 3, "disagree": 0}, "mean_difference": 6.2, "mean_absolute_difference_as_percent_of_the_mean_size": 4.6, "mean_absolute_difference_in_changes_between_members_as_percent_of_their_mean_size": 1.1}, "CCSD(T) against ωB97M-V": {"on_each_member's_sign": {"agree": 3, "disagree": 0}, "on_each_pair's_order": {"agree": 3, "disagree": 0}, "mean_difference": 9.33, "mean_absolute_difference_as_percent_of_the_mean_size": 6.9, "mean_absolute_difference_in_changes_between_members_as_percent_of_their_mean_size": 7.6}}}]}